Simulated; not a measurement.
{"series": "A free film of polar orthorhombic (Pca2₁) HfO2 with (111) faces, at its crystal's own lattice, with 4 × (H2O taken up) on each face of the cell", "what_changes": "the thickness", "about": "These values are gathered from the members' own records, and the series may have further members that aren't given here. A pair of members is compared in the methods that have both. The methods disagree on it if two put it in opposite orders, each by more than any stated margin, and it's otherwise too close to tell if one is within that margin. Signs are counted likewise. A percentage is null where the mean size is within the margin. Agreement between methods doesn't show that they're right.", "quantities": [{"quantity": "the film's energy over the compound's usual crystal, against free H2O at 0 K, in meV per cation", "methods_and_checks": ["Single points, in VASP unless another code is named, on r²SCAN+rVV10 structures that the learned potential PET-MAD searched, at 0 K with static nuclei. One-shot HSE06 is HSE06's energy and levels on r²SCAN+rVV10's orbitals, without self-consistency. r²SCAN+rVV10's adsorption energies of water, with no vibrations, against 10 heats measured on oxides' powders: 39% off on average (our mark is 25%), and 10 are too large in size; the changes between them are 59% off (mark 50%), and 26 of 33 go the right way. This missed our marks. r²SCAN+rVV10's adsorption energies of water and ammonia, with no vibrations, against 6 from thermal desorption off single faces of TiO2 and MgO: 24% off on average (our mark is 25%), and 5 are too large in size; the changes between them are 40% off (mark 50%), and 6 of 6 go the right way. This met our marks. r²SCAN+rVV10's surface energies with water, against 7 measured on powders: 62% off on average (our mark is 25%), and 0 are too large in size; the changes between them are 92% off (mark 50%), and 13 of 17 go the right way. This missed our marks. A search with twice the effort, from another seed, found a lower form, by over 0.02 J/m², in 3 of 34 films with an ending or moved ions that keep their phase. The largest gain was 0.09 J/m², or 8% of their mean surface energy. The records give the forms so found, but a film with no such start may have missed as much."], "members": [{"member": "2 layers", "note": "Its faces have over 11 μC/cm² of uncancelled charge. Its polar shift is only rough, and can be off by up to 40% of the crystal's. It's taken from its middle cations' bonded anions alone, as the film is too thin or too rearranged for their whole cages. Some of its molecules are on no cation, and its levels depend on how those are turned, so they aren't compared.", "r²SCAN+rVV10": -141.6, "r²SCAN": -149.3, "PBEsol": -194.2, "LDA": -433.9, "one-shot HSE06": -55.1, "HSE06": -60.2}, {"member": "3 layers", "note": "Its faces have over 11 μC/cm² of uncancelled charge. Some of its molecules are on no cation, and its levels depend on how those are turned, so they aren't compared.", "r²SCAN+rVV10": -62.8, "r²SCAN": -63.6, "PBEsol": -97.1, "LDA": -263.4, "one-shot HSE06": 3.5, "HSE06": 0.2}, {"member": "5 layers", "note": "Its faces have over 11 μC/cm² of uncancelled charge. Some of its molecules are on no cation, and its levels depend on how those are turned, so they aren't compared.", "r²SCAN+rVV10": 3.9, "r²SCAN": 6.9, "PBEsol": -12.8, "LDA": -114.7, "one-shot HSE06": 47.5}, {"member": "8 layers", "note": "Its faces have over 11 μC/cm² of uncancelled charge. Some of its molecules are on no cation, and its levels depend on how those are turned, so they aren't compared.", "r²SCAN+rVV10": 39.9, "r²SCAN": 46.5, "PBEsol": 33.8, "LDA": -32.8, "one-shot HSE06": 73.7}], "agreement": {"margin": 3.0, "all methods": {"on_each_member's_sign": {"agree": 1, "disagree": 3}, "on_each_pair's_order": {"agree": 6, "disagree": 0}}, "r²SCAN against r²SCAN+rVV10": {"on_each_member's_sign": {"agree": 4, "disagree": 0}, "on_each_pair's_order": {"agree": 6, "disagree": 0}, "mean_difference": 0.275, "mean_absolute_difference_as_percent_of_the_mean_size": 7.3, "mean_absolute_difference_in_changes_between_members_as_percent_of_their_mean_size": 7.6}, "PBEsol against r²SCAN+rVV10": {"on_each_member's_sign": {"agree": 3, "disagree": 1}, "on_each_pair's_order": {"agree": 6, "disagree": 0}, "mean_difference": -27.4, "mean_absolute_difference_as_percent_of_the_mean_size": 44.2, "mean_absolute_difference_in_changes_between_members_as_percent_of_their_mean_size": 25.7}, "LDA against r²SCAN+rVV10": {"on_each_member's_sign": {"agree": 2, "disagree": 2}, "on_each_pair's_order": {"agree": 6, "disagree": 0}, "mean_difference": -171.0, "mean_absolute_difference_as_percent_of_the_mean_size": 275.7, "mean_absolute_difference_in_changes_between_members_as_percent_of_their_mean_size": 121.2}, "one-shot HSE06 against r²SCAN+rVV10": {"on_each_member's_sign": {"agree": 3, "disagree": 1}, "on_each_pair's_order": {"agree": 6, "disagree": 0}, "mean_difference": 57.5, "mean_absolute_difference_as_percent_of_the_mean_size": 92.7, "mean_absolute_difference_in_changes_between_members_as_percent_of_their_mean_size": 29.6}, "HSE06 against r²SCAN+rVV10": {"on_each_member's_sign": {"agree": 1, "disagree": 0, "too_close_to_tell": 1}, "on_each_pair's_order": {"agree": 1, "disagree": 0}, "mean_difference": 72.2, "mean_absolute_difference_as_percent_of_the_mean_size": 70.6, "mean_absolute_difference_in_changes_between_members_as_percent_of_their_mean_size": 23.4}}}, {"quantity": "the energy of the change from the bare film, against free H2O at 0 K, in eV for each (H2O taken up)", "methods_and_checks": ["Single points, in VASP unless another code is named, on r²SCAN+rVV10 structures that the learned potential PET-MAD searched, at 0 K with static nuclei. One-shot HSE06 is HSE06's energy and levels on r²SCAN+rVV10's orbitals, without self-consistency. r²SCAN+rVV10's adsorption energies of water, with no vibrations, against 10 heats measured on oxides' powders: 39% off on average (our mark is 25%), and 10 are too large in size; the changes between them are 59% off (mark 50%), and 26 of 33 go the right way. This missed our marks. r²SCAN+rVV10's adsorption energies of water and ammonia, with no vibrations, against 6 from thermal desorption off single faces of TiO2 and MgO: 24% off on average (our mark is 25%), and 5 are too large in size; the changes between them are 40% off (mark 50%), and 6 of 6 go the right way. This met our marks. r²SCAN+rVV10's surface energies with water, against 7 measured on powders: 62% off on average (our mark is 25%), and 0 are too large in size; the changes between them are 92% off (mark 50%), and 13 of 17 go the right way. This missed our marks. A search with twice the effort, from another seed, found a lower form, by over 0.02 J/m², in 3 of 34 films with an ending or moved ions that keep their phase. The largest gain was 0.09 J/m², or 8% of their mean surface energy. The records give the forms so found, but a film with no such start may have missed as much."], "members": [{"member": "2 layers", "note": "Its faces have over 11 μC/cm² of uncancelled charge. Its polar shift is only rough, and can be off by up to 40% of the crystal's. It's taken from its middle cations' bonded anions alone, as the film is too thin or too rearranged for their whole cages. Some of its molecules are on no cation, and its levels depend on how those are turned, so they aren't compared.", "r²SCAN+rVV10": -1.31, "r²SCAN": -1.166, "PBEsol": -1.154, "LDA": -1.552, "one-shot HSE06": -0.989, "HSE06": -0.991}, {"member": "3 layers", "note": "Its faces have over 11 μC/cm² of uncancelled charge. Some of its molecules are on no cation, and its levels depend on how those are turned, so they aren't compared.", "r²SCAN+rVV10": -1.338, "r²SCAN": -1.188, "PBEsol": -1.179, "LDA": -1.581, "one-shot HSE06": -1.006, "HSE06": -1.009}, {"member": "5 layers", "note": "Its faces have over 11 μC/cm² of uncancelled charge. Some of its molecules are on no cation, and its levels depend on how those are turned, so they aren't compared.", "r²SCAN+rVV10": -1.338, "r²SCAN": -1.189, "PBEsol": -1.179, "LDA": -1.578, "one-shot HSE06": -1.012}, {"member": "8 layers", "note": "Its faces have over 11 μC/cm² of uncancelled charge. Some of its molecules are on no cation, and its levels depend on how those are turned, so they aren't compared.", "r²SCAN+rVV10": -1.338, "r²SCAN": -1.189, "PBEsol": -1.178, "LDA": -1.577, "one-shot HSE06": -1.011}], "agreement": {"margin": 0.03, "all methods": {"on_each_member's_sign": {"agree": 4, "disagree": 0}, "on_each_pair's_order": {"agree": 0, "disagree": 0, "too_close_to_tell": 6}}, "r²SCAN against r²SCAN+rVV10": {"on_each_member's_sign": {"agree": 4, "disagree": 0}, "on_each_pair's_order": {"agree": 0, "disagree": 0, "too_close_to_tell": 6}, "mean_difference": 0.148, "mean_absolute_difference_as_percent_of_the_mean_size": 11.1, "mean_absolute_difference_in_changes_between_members_as_percent_of_their_mean_size": null}, "PBEsol against r²SCAN+rVV10": {"on_each_member's_sign": {"agree": 4, "disagree": 0}, "on_each_pair's_order": {"agree": 0, "disagree": 0, "too_close_to_tell": 6}, "mean_difference": 0.159, "mean_absolute_difference_as_percent_of_the_mean_size": 11.9, "mean_absolute_difference_in_changes_between_members_as_percent_of_their_mean_size": null}, "LDA against r²SCAN+rVV10": {"on_each_member's_sign": {"agree": 4, "disagree": 0}, "on_each_pair's_order": {"agree": 0, "disagree": 0, "too_close_to_tell": 6}, "mean_difference": -0.241, "mean_absolute_difference_as_percent_of_the_mean_size": 18.1, "mean_absolute_difference_in_changes_between_members_as_percent_of_their_mean_size": null}, "one-shot HSE06 against r²SCAN+rVV10": {"on_each_member's_sign": {"agree": 4, "disagree": 0}, "on_each_pair's_order": {"agree": 0, "disagree": 0, "too_close_to_tell": 6}, "mean_difference": 0.327, "mean_absolute_difference_as_percent_of_the_mean_size": 24.5, "mean_absolute_difference_in_changes_between_members_as_percent_of_their_mean_size": null}, "HSE06 against r²SCAN+rVV10": {"on_each_member's_sign": {"agree": 2, "disagree": 0}, "on_each_pair's_order": {"agree": 0, "disagree": 0, "too_close_to_tell": 1}, "mean_difference": 0.324, "mean_absolute_difference_as_percent_of_the_mean_size": 24.5, "mean_absolute_difference_in_changes_between_members_as_percent_of_their_mean_size": null}}}, {"quantity": "the polar shift in the film's middle, as a percentage of the crystal's", "methods_and_checks": ["Single points, in VASP unless another code is named, on r²SCAN+rVV10 structures that the learned potential PET-MAD searched, at 0 K with static nuclei. One-shot HSE06 is HSE06's energy and levels on r²SCAN+rVV10's orbitals, without self-consistency. It hasn't been checked against measurements. A search with twice the effort, from another seed, found a lower form, by over 0.02 J/m², in 3 of 34 films with an ending or moved ions that keep their phase. The largest gain was 0.09 J/m², or 8% of their mean surface energy. The records give the forms so found, but a film with no such start may have missed as much. With hydrogen on the faces, the levels depend on which of several nearly tied arrangements is lowest. In 33 of our first 94 watered films with several forms, those within 0.1 eV of each other differed by over 0.5 eV in the vacuum's step, and by up to 1.9 eV, or 30% of an ionisation energy."], "members": [{"member": "2 layers", "note": "Its faces have over 11 μC/cm² of uncancelled charge. Its polar shift is only rough, and can be off by up to 40% of the crystal's. It's taken from its middle cations' bonded anions alone, as the film is too thin or too rearranged for their whole cages. Some of its molecules are on no cation, and its levels depend on how those are turned, so they aren't compared."}, {"member": "3 layers", "note": "Its faces have over 11 μC/cm² of uncancelled charge. Some of its molecules are on no cation, and its levels depend on how those are turned, so they aren't compared.", "r²SCAN+rVV10": 71.0}, {"member": "5 layers", "note": "Its faces have over 11 μC/cm² of uncancelled charge. Some of its molecules are on no cation, and its levels depend on how those are turned, so they aren't compared.", "r²SCAN+rVV10": 72.0}, {"member": "8 layers", "note": "Its faces have over 11 μC/cm² of uncancelled charge. Some of its molecules are on no cation, and its levels depend on how those are turned, so they aren't compared.", "r²SCAN+rVV10": 74.0}]}]}